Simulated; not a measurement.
{"formula": "YMg4", "space_group": "I4/m", "property": "optical response and colour of a metal", "method": {"name": "r²SCAN", "program": "dft", "known_error": "In our tests on 21 metals, its reflectance near 633 nm missed the measured one by 4 percentage points in the median, but by 19 to 28 in copper, TiN and AuAl₂, and in an earlier test by 38 in VN."}, "notes": ["The spectrum is that of independent particles, without local fields or spin–orbit coupling. The free electrons' damping isn't calculated, but taken as 0.1 eV. The transitions between bands are smeared by 0.1 eV, and their lifetimes, which would smooth peaks and dips, are left out.", "A reflectance is a flat surface's at normal incidence, and the colour is that of its mirror reflection in daylight. They and ε are means over polarisations. The film is free-standing and has that mean ε, and the sunlight is AM1.5G. The sphere is far smaller than the wavelength, and a value for a range is a mean over photon energy. The dip is the lowest clear local minimum from 390 to 750 nm, and its place is only rough.", "The lowest plasmon is taken as the first energy at which ε₁ rises through zero with an ε₂ under 2, or under 5 if that zero is sharp. The strongest peak of energy loss can lie far higher. Over 8 eV ε₁ often grazes zero, so the plasmon can be many eV wide, and another zero could have counted. Its energy hasn't been tested against measurement."], "structure": {"cell": {"a": 7.026, "c": 4.99}, "sites": [["Y", "2a", 0, 0, 0], ["Mg", "8h", 0.1981, 0.432, 0]], "relaxed_in": "r²SCAN", "starting_structure": "a calculated one from the Alexandria database"}, "values": {"unscreened_plasma_energy_of_free_electrons_eV": 4.04, "least_unscreened_plasma_energy_over_polarisations_eV": 3.85, "polarisation_of_plasmon_and_onset": "along c", "lowest_plasmon_eV": 11.1, "interband_onset_eV": null, "reflectance_percent": {"450 nm": 63, "550 nm": 65, "633 nm": 62, "650 nm": 62}, "permittivity_at_633_nm": {"ε1": -6.6, "ε2": 18}, "dip_in_reflectance": {"wavelength_nm": 660, "reflectance_percent": 61}, "interband_ε2": {"0.5 eV": 79, "0.75 eV": 91, "1 eV": 48, "1.25 eV": 36, "1.5 eV": 21, "2 eV": 19, "3 eV": 12, "5 eV": 2.6}, "plasmonic_quality_−ε1/ε2_at_633_nm": 0.36, "colour_CIELAB": {"L*": 84, "a*": -2, "b*": 1, "C*": 2}, "sunlight_absorbed_by_an_opaque_piece_percent": 31, "daylight_through_a_10_nm_film_percent": 23, "width_of_hyperbolic_range_eV": 0.0, "absorption_of_a_small_sphere_in_water_um2_per_um3": {"400 to 700 nm": 16, "700 to 1350 nm": 4.4}, "mean_interband_ε2_from_800_to_2500_nm": 55}, "ground_state": {"method": "r²SCAN", "program": "dft", "energy_above_hull_meV_per_atom": 69, "magnetic_order": "none"}, "notes_on_the_results": {"notes": ["The free electrons' plasma energy is 4.04 eV (3.8 across c and 4.4 along c). The plasmon is given for light polarised along c, where the crystal conducts best. That polarisation's ε₁ first rises through zero at 1.77 eV, but with an ε₂ of 13 that is too damped to count as a plasmon. The lowest zero that is sharp, or has little loss, is the plasmon at 11.10 eV.", "Up to 8 eV, the mean ε₂ of the transitions between bands has a local peak of 94 at 0.6 eV. For light polarised along c, the ε₂ of the transitions between bands is already over 1 at 0.3 eV, the lowest energy that is looked at, so no onset is given. A clear window, in which it stays under 1 just above the plasmon, is looked for only where the plasmon lies under 5 eV.", "At 633 nm, by axis, ε is −12 + 17i across c and 4.2 + 20i along c. Depending on the polarisation, it reflects 68% across c and 51% along c, a contrast of 17 points.", "The absorption of a small sphere of it in water has no strong, clear peak between 0.5 and 5 eV, but rises to 188 μm² per μm³ by 5 eV. The sphere's plasmon needs ε₁ near −3.5 and a small ε₂.", "From 1.78 eV to 2.25 eV, ε₁ is negative for one polarisation and positive for another, and that is the widest of several such stretches. But to count as hyperbolic it has to be larger in size than ε₂ in both, and no such range is 0.05 eV wide. Within that stretch it comes nearest at 1.92 eV, where ε is −12 + 17i across c and 4.4 + 19i along c."]}, "run_times": {"this_property": ["r²SCAN single point with independent-particle optics (5 atoms, 500 k-points, 250-point k-mesh for the optics, 67 bands, k·p interpolation between the k-points): 28 s on 4 vCPUs (AMD EPYC)."]}}